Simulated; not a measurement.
{"formula": "Sr2SnGeTe4", "space_group": "P2/m", "property": "relaxed structure and formation energy", "method": {"name": "r²SCAN+rVV10", "program": "our DFT code"}, "notes": ["A learned potential took the relaxation's first steps, and DFT finished it. No distortion of lower symmetry was looked for, except any that an order of spins or orbitals brings, so the crystal may be unstable against one.", "The values with spin–orbit coupling rest on a further run, with no atom moved. All the others leave it out. In our tests on six compounds, our DFT code and VASP differed by 0.01 eV per atom on average in the coupling's effect on the formation energy.", "The hull is built from a list of measured and predicted phases of these elements, in the same method. Most of those were relaxed by a learned potential and then loosely by DFT, which in a few left the potential's cell as it was.", "A label such as Sr1 counts that element's sites, in the structure's order.", "Our list of phases has no other structure of this formula, so none was compared.", "The gap in r²SCAN+rVV10 is typically 20 to 30% too narrow, by our tests.", "With spin–orbit coupling a gap in r²SCAN+rVV10 is usually too narrow, so it needn't be nearer the real one than the gap without."], "values": {"formation_energy_eV_per_atom": -1.006, "energy_above_hull_meV_per_atom": 102, "cohesive_energy_eV_per_atom": 3.69, "band_gap_eV": 1.42, "gap_is_direct": true, "least_direct_gap_eV": 1.42, "density_g_per_cm3": 5.45, "volume_Å3_per_atom": 33.38, "magnetic_order": "none", "formation_energy_with_spin_orbit_eV_per_atom": -0.996, "band_gap_with_spin_orbit_eV": 1.29, "least_direct_gap_with_spin_orbit_eV": 1.29, "dimensions_of_bonding": 3, "is_polar": false, "nearest_neighbours_Å": {"Ge–Te": 3.09, "Sn–Te": 3.17, "Sr–Te": 3.27}, "neighbours": {"Sr1": "6 Te at 3.35 Å [SrTe₆ octahedron, angles 85 to 95°]", "Sr2": "6 Te at 3.27 Å [SrTe₆ octahedron, angles 85 to 95°]", "Sn": "6 Te (4 at 3.17 and 2 at 3.18 Å) [SnTe₆ octahedron, angles 86 to 94°]", "Ge": "6 Te (2 at 3.09 and 4 at 3.10 Å) [GeTe₆ octahedron, angles 86 to 94°]", "Te1": "1 Ge at 3.09 Å, 2 Sn at 3.17 Å and 3 Sr (2 at 3.27 and 1 at 3.35 Å)", "Te2": "2 Ge at 3.10 Å, 1 Sn at 3.18 Å and 3 Sr (1 at 3.27 and 2 at 3.35 Å)"}, "lowest_mixture_of_other_formulas": [{"formula": "SrTe", "space_group": "Fm-3m", "share_of_atoms": 0.5, "formation_energy_eV_per_atom": -2.04, "structure_is_from": "the Materials Project"}, {"formula": "GeTe", "space_group": "R-3m", "share_of_atoms": 0.25, "formation_energy_eV_per_atom": -0.069, "structure_is_from": "Alexandria"}, {"formula": "SnTe", "space_group": "Fm-3m", "share_of_atoms": 0.25, "formation_energy_eV_per_atom": -0.283, "structure_is_from": "the Materials Project"}], "energy_above_that_mixture_meV_per_atom": 102}, "structure": {"cell": {"a": 7.858, "b": 4.532, "c": 7.94, "beta": 109.21}, "sites": [["Sr", "1a", 0, 0, 0], ["Sr", "1e", 0.5, 0.5, 0], ["Sn", "1f", 0, 0.5, 0.5], ["Ge", "1g", 0.5, 0, 0.5], ["Te", "2m", 0.2525, 0, 0.7331], ["Te", "2n", 0.2655, 0.5, 0.2727]], "relaxed_in": "r²SCAN+rVV10", "before_relaxation": {"source": "a calculated one from the Alexandria database", "space_group": "P2/m", "cell": {"a": 7.942, "b": 4.575, "c": 8.007, "beta": 109.24}, "sites": [["Sr", "1a", 0, 0, 0], ["Sr", "1e", 0.5, 0.5, 0], ["Sn", "1f", 0, 0.5, 0.5], ["Ge", "1g", 0.5, 0, 0.5], ["Te", "2m", 0.2531, 0, 0.7335], ["Te", "2n", 0.2659, 0.5, 0.2728]]}}, "notes_on_the_results": {"notes": ["Through its 6 Te, Sr1 shares edges with 6 Sr, 4 Sn and 2 Ge, and corners with 6 Ge. Through its 6 Te, Sr2 shares edges with 6 Sr, 2 Sn and 4 Ge, and corners with 6 Sn. Through its 6 Te, Sn shares edges with 6 Sr, 2 Sn and 4 Ge, and corners with 6 Sr. Through its 6 Te, Ge shares edges with 6 Sr, 4 Sn and 2 Ge, and corners with 6 Sr.", "The formation energy is relative to fcc Sr (ferromagnetic in r²SCAN+rVV10, unlike the real metal; the moments lower that metal by about 8 meV per Sr atom), grey Sn, diamond Ge and trigonal Te.", "No moments survive from a start with parallel spins.", "The band gap is direct, at the zone-boundary point k = (0, 0, 0.5). Here k is in the reciprocal axes of the conventional cell."], "on_the_method": {"known_error": "On compounds with a large volume per atom in our tests, it missed measured formation enthalpies by 0.06 eV per atom and volumes by 1.7% on average. Its competing phases and elements may have used any of our builds. Put on one zero, their energies agreed within 0.13 meV per atom in nine of ten, but about one magnetic run in fifty ended in another state."}}, "run_times": {"relaxation_and_ground_state": ["The learned potential PET-MAD, first guess at the structure, which DFT may not use (8 atoms): 10 s on 4 vCPUs (AMD EPYC).", "Our DFT code, r²SCAN+rVV10 single point, 2 runs (8 atoms, 32 k-points): 10 s and 14 s (spin-polarised) on 4 vCPUs (AMD EPYC).", "Our DFT code, r²SCAN+rVV10 relaxation (8 atoms, 32 k-points, 6 steps): 19 s on 4 vCPUs (AMD EPYC).", "Our DFT code, r²SCAN+rVV10 relaxation (8 atoms, 128 k-points, 4 steps): 15 s on 16 vCPUs (AMD EPYC).", "Our DFT code, r²SCAN+rVV10 single point with band energies (8 atoms, 32 k-points, bands at 94 k-points): 8 s on 16 vCPUs (AMD EPYC).", "Our DFT code, r²SCAN+rVV10 single point with band energies (8 atoms, 32 k-points, bands at 15 k-points): 12 s on 4 vCPUs (AMD EPYC).", "Our DFT code, r²SCAN+rVV10+SOC single point with band energies, 2 runs (8 atoms, 32 k-points): 9 s (with a search for the band edges over many further k-points) and 10 s (bands at 12 k-points) on 16 vCPUs (AMD EPYC).", "Together these used 16 vCPU-minutes."]}}